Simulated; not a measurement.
{"formula": "CsRbK2V2O7", "space_group": "C2/m", "property": "spin–orbit splittings at the band edges", "method": {"name": "r²SCAN with spin–orbit coupling", "program": "dft", "known_error": "In our tests on 11 semiconductors with no atom heavier than tellurium, r²SCAN's split-off energies were typically 5% under the measured ones (in Carrier and Wei, arXiv:cond-mat/0403409), while its gaps are usually too narrow, and its spin splittings have had only one test against measurement (Sakano et al., arXiv:1205.3005)."}, "notes": ["The bands, and so the gap, were made self-consistent with spin–orbit coupling, with no atom moved.", "The crystal has an inversion, which with time reversal keeps every level twofold, so no band's spins are split.", "The remaining notes are on the crystal's structure and ground state.", "In a chromate or an alkali metal's vanadate, the gap in r²SCAN can be too wide, as four were by 15 to 23% in our tests."], "values": {"r²SCAN_gap_without_the_coupling_eV": 3.87, "r²SCAN_gap_with_the_coupling_eV": 3.86, "valence_top_at": "Γ", "conduction_bottom_at": "Γ", "valence_spin_splitting_meV": 0, "valence_spin_splitting_coefficient_α_eV_Å": 0, "conduction_spin_splitting_meV": 0, "conduction_spin_splitting_coefficient_α_eV_Å": 0}, "structure": {"cell": {"a": 10.826, "b": 6.502, "c": 7.377, "beta": 103.94}, "sites": [["Cs", "2a", 0, 0, 0], ["Rb", "2c", 0, 0, 0.5], ["K", "4i", 0.3162, 0, 0.3118], ["V", "4i", 0.3666, 0, 0.7952], ["O", "2b", 0, 0.5, 0], ["O", "4i", 0.2268, 0, 0.8551], ["O", "8j", 0.1215, 0.289, 0.3325]], "relaxed_in": "r²SCAN", "starting_structure": "a calculated one from the Open Quantum Materials Database"}, "ground_state": {"method": "r²SCAN", "program": "dft", "energy_above_hull_meV_per_atom": 37, "magnetic_order": "none"}, "notes_on_the_results": {"notes": ["Without the coupling, neither edge is a threefold level that lies clear of the other bands, so no split-off energy is given."]}, "run_times": {"this_property": ["r²SCAN+SOC single point with band energies (13 atoms, 36 k-points, with a search for the band edges over many further k-points): 15 s on 16 vCPUs (Intel Xeon)."]}}